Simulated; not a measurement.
{"film": "amorphous In–Si oxide (In:Si = 14:1)", "defect": "one H in an oxygen vacancy", "series": "Single H atoms in oxygen vacancies in amorphous In–Si oxide (In:Si = 14:1), from site to site", "method": "Plane-wave PAW DFT in our DFT code, at the one k-point (¼, ¼, ¼) and at the film's own fixed lattice. r²SCAN found the structures, with the middle of a smooth cutoff at 330 eV in the searches and then at 540 eV. HSE06, DD-PBE0 and HISS are single points at those structures, at 510 eV. DD-PBE0 has 1/ε∞ = 0.252 of exact exchange, by the film's calculated ε∞, and HISS is a double range-separated hybrid. An even number of electrons was relaxed without spin, and then tested for a lower magnetic state in r²SCAN, but in the hybrids only at saddles with a narrow gap. \"HSE06, relaxed\" is no single point, but has each structure converged again in HSE06. At each charge DFT relaxed starting structures about the site, and for a full shell that stayed there a learned potential proposed more. The lowest form at the site was taken, which needn't be the lowest in the cell. Where hops were searched, it then settled, step by step, into any lower minimum that it reaches with its electrons kept, either over less than 0.2 eV or, if that minimum is no hop away, by a way no higher than its lowest hop. Values are for the settled form unless they say otherwise. Only forms with the H on metal were searched, and a hydroxyl beside trapped electrons may lie lower, as one did by 1.1 eV in r²SCAN in a cell of amorphous SnO₂. Further electrons count as the defect's if a metal within 4.2 Å of the H has a good share of them, so their trap may be a new bond beside it. Some starts at −1 moved metals, an O or the H by 1 to 3 Å to make room for one, and how fast such a form arises is unknown. The learned potential followed up only the first round of those starts, and only where that gave a new or lower form. A formation energy has the Fermi level at the conduction edge, counts O from ½O₂ and H from ½H₂ at rest, and has Kumagai and Oba's correction for a charge's images. A level (q/q′) is the Fermi level at which those charges tie. Levels are counted from the same method's conduction edge in the perfect cell, with its atoms at rest, so a negative one is in the gap and a positive one in the band. That edge is at Γ, from a 2×2×2 mesh. Electrons that spread over more than a quarter of the atoms are the band's, and give no value. Atoms' shares and charges, lengths and harmonic wavenumbers are r²SCAN's. A free energy adds the ideal gas and three modes for each atom that comes or goes, and no other change in the film's vibrations or edges. To see whether the glass itself had relaxed, each full shell's form was undone, with any missing O put back in the best of up to 25 holes. A form one hop away wasn't, and may include such a gain. It's the end of one of the lowest few hops, and others may end lower. A metal counts as bonded to O and to H within 2.65 and 2.45 Å for In and 2.15 and 1.95 Å for Si. A bond to O is broken or made if it passes that by 0.15 Å on both sides. Coordinates are in Å from the O, the vacant site, the H or the middle of two H.", "film's_making": "The film is modelled by 6 cubic and periodic cells of 152 atoms, with no surface and no hydrogen of their own. They're fully oxidised (In at +3, Si at +4), so no cation dopes them, and they have no carriers. A learned potential cooled each from a melt, at 30 K/ps from 1,900 to 700 K, at no pressure. Its cations began mixed at random, and cells so small can't show whether they would separate. 1 more of this film's cells was dropped for beginning to crystallise. r²SCAN relaxed the cells to zero pressure, though a cube keeps a shear stress, mostly of 1 to 2 GPa, and aged them: it put a vacancy (neutral, and +2) or a proton at each O, or a hydride beside each metal atom, relaxed, undid that and relaxed again, and kept forms that were over 0.04 eV lower with no O–O or metal–metal bond. A wider search can still find lower ones. A sputtered or ALD film isn't made so, and its structure may differ.", "known_errors": "A random sample of defects was repeated, across some tens of amorphous oxides of In or Sn with various other cations. At the same structures, 34 r²SCAN levels differed in VASP by 0.03 eV, and 70 formation energies by 0.05 (root mean squares; 2 and 4% of the gap). From each method's conduction edge, 136 levels lay on average 0.53 eV higher in r²SCAN than in the RPA with G₀W₀'s edge, and 0.38 higher in HSE06 (20 and 14% of G₀W₀'s gap). DD-PBE0's and HISS's differed from the RPA's by 2 and 4% of it (root mean squares), though their gaps are 19 and 23% wider. None of those was a one-electron level, or that of a hydroxyl's own search. The following tests are of the same methods in amorphous In–Ga–Zn oxides, and not in this film. At 34 sites r²SCAN's search was repeated with twice the effort and another seed. Of their 60 forms, 49 kept their energy within 0.05 eV. Seven came out lower, by up to 0.4 eV (about 30% of r²SCAN's gap), and four higher, by up to 0.75. Forms in five compositions were relaxed again in cells eight times as large, in r²SCAN at the lower cutoff and with no new search. Some bare vacancies then gave their electrons to the band, and fell by 0.4 to 1.5 eV (30% of r²SCAN's gap or more), so the small cell can hold forms that a film wouldn't. They were all three neutral ones whose filled level lay within 0.3 eV of the conduction edge, three of 13 from there to 0.7, and seven of nine at +1 within 0.6, but none of 13 deeper forms. With electrons kept at the defect, 39 levels moved by 0.05 eV (root mean square; 4% of that gap), and 81 formation energies by 0.06, but 20 others, in which more than five atoms move over 0.5 Å, by 0.18 (15%). Those tests were made before starts that rearrange the film were added at −1. With about twice the starts, that form's energy then stayed within 0.05 eV at 11 of 16 sites, fell at two, by up to 0.7 eV (about half of r²SCAN's gap), and rose at three, by up to 0.5. In cells eight times as large, 20 forms with two electrons trapped beside one H were relaxed again too. Five of the nine whose filled level lay over r²SCAN's conduction edge or within 0.3 eV of it gave them to the band, but none of 11 deeper ones. With their electrons kept, their levels moved by 0.05 eV (root mean square; 3% of r²SCAN's gap).", "lab_check": "Nothing that this method gives for defects in this film has been checked against measurements. Against six measured amorphous oxides with Sn or Mg, HSE06's gaps were on average 31% too narrow, and HISS's and DD-PBE0's 12 and 15% off (root mean squares). What follows is of the same method in oxides of In, Ga and Zn alone. We found no measured thermodynamic level or formation energy of this defect in an amorphous film, so those and their trends with composition are unchecked. In crystalline ZnO, r²SCAN makes H on an O site a shallow donor, as is observed. Five of hydrogen's harmonic wavenumbers in crystalline ZnO and In₂O₃ were 5.3% from measured ones in r²SCAN (root mean square, with the stretches' anharmonicity taken out), which just misses our bar of 5%. This defect's two were 8% low and 5% high. HSE06's gap of amorphous InGaZnO₄ is 21% under measured ones, and DD-PBE0's and HISS's are 8 to 9% over.", "cell": {"atoms": "In56 Si4 O92", "side_Å": 12.57, "film's_density_g/cm³": 6.66}, "site": "cell 3, site 77 (In3), an O that was chosen at random, apart from its cell's others", "that_O_in_the_perfect_film": {"its_metals_(and_how_many_O_each_has)": "In at 2.07 Å (5 O), In at 2.08 Å (6 O), In at 2.16 Å (5 O)", "Bader_charge_e": -1.28, "electron's_potential_energy_over_the_mean_at_O_eV": 0.39, "atoms_within_3.5_Å_xyz": "O 0.00 0.00 0.00; In 1.06 1.71 -0.46; In 0.62 -1.36 1.45; In -1.30 -0.11 -1.72; O -0.52 1.89 -1.98; O 0.69 -0.53 -2.69; O -1.17 -2.49 1.15; O 2.97 0.62 -0.04; O -0.86 -0.38 2.94; O 1.73 -2.60 0.03; In 0.63 -2.51 -1.76; O -2.15 2.13 0.85; O -1.63 -2.19 -1.87; O 2.11 -0.34 2.53; O -3.19 0.38 -0.98"}, "cell's_gap_eV": {"r²SCAN": 1.12, "HSE06": 2.11, "DD-PBE0": 2.82, "HISS": 3.08, "HSE06, relaxed": 2.18}, "calculated_static_permittivity_in_the_correction": 15.2, "charges": [{"charge": "+1", "starting_structures": "28", "hydrogen_is": "H on metal", "hydrogen": [{"nearest_O_Å": 2.678, "its_metals": "In at 1.81 Å (4 O), In at 1.99 Å (5 O)", "Bader_charge_e": -0.43}], "from_the_chosen_site_Å": 0.48, "film's_change": {"furthest_move": "In by 0.53 Å", "move_over_0.5_Å": "1 In and 1 O", "bonds_broken": "1 In–O"}, "atoms_within_3.5_Å_xyz": "H 0.00 0.00 0.00; In 0.78 1.41 -0.83; In 0.40 -1.51 1.23; O -2.26 1.37 0.40; O 2.72 0.41 -0.38; O -0.79 1.55 -2.33; O -1.06 -0.59 2.66; O 1.42 -2.56 -0.26; O 0.36 -0.84 -2.83; O 1.91 -0.54 2.30; O -1.39 -2.60 0.77; O 0.02 2.18 2.22; In -1.74 -0.38 -2.55; In -1.91 1.32 2.38; O 0.24 3.32 -0.18; In 0.27 -2.82 -1.98", "H's_wavenumbers_cm⁻¹": [1579, 818, 572], "formation_energy_eV": {"r²SCAN": 2.25, "HSE06": 2.18, "DD-PBE0": 2.5, "HISS": 2.77, "HSE06, relaxed": 2.21}, "of_which_the_images'_correction_in_r²SCAN_eV": 0.08, "a_lower_form_one_hop_away": {"hop": "from H on metal to a hydroxyl", "barrier_in_r²SCAN_eV": 1.22, "formation_energy_eV": {"r²SCAN": 2.15, "HSE06": 1.98, "DD-PBE0": 2.31, "HISS": 2.77, "HSE06, relaxed": 2.02}}, "to_add_for_a_free_energy_eV": {"note": "Those two gases can't be in equilibrium together. In H₂, water sets a far lower potential for O, which wasn't calculated."}}, {"charge": "0", "starting_structures": "11, of which 6 gave electrons to the conduction band and 2 trapped their charge elsewhere in the film", "hydrogen_is": "H on metal", "hydrogen": [{"nearest_O_Å": 2.684, "its_metals": "In at 1.81 Å (4 O), In at 1.98 Å (4 O)", "Bader_charge_e": -0.42}], "trapped_electrons": {"of_the_highest_filled_level": "In with 4 O has 18% (and gains 0.45 e), In with 5 O has 14% (and gains 0.26 e), In with 5 O has 5% (and gains 0.07 e)", "closest_of_those_metals": "In–In at 3.36 Å, against 3.41 in the perfect film"}, "from_the_chosen_site_Å": 0.54, "film's_change": {"furthest_move": "O by 2.02 Å", "move_over_0.5_Å": "3 O and 1 In", "bonds_broken": "4 In–O", "bonds_made": "4 In–O"}, "trapped_electrons'_Kohn–Sham_level_eV": {"r²SCAN": -0.1, "HSE06": -0.57, "DD-PBE0": -1.24, "HISS": -1.15, "HSE06, relaxed": -0.53}, "formation_energy_eV": {"r²SCAN": 4.2, "HSE06": 4.05, "DD-PBE0": 4.06, "HISS": 4.37, "HSE06, relaxed": 4.04}}, {"charge": "−1", "starting_structures": "96, of which 58 gave electrons to the conduction band and 1 trapped their charge elsewhere in the film", "hydrogen_is": "H on metal", "hydrogen": [{"nearest_O_Å": 2.689, "its_metals": "In at 1.84 Å (5 O), In at 1.93 Å (5 O)", "Bader_charge_e": -0.45}], "trapped_electrons": {"of_the_highest_filled_level": "In with 3 O has 18% (and gains 0.65 e), In with 4 O has 12% (and gains 0.50 e)", "closest_of_those_metals": "In–In at 2.70 Å, against 3.08 in the perfect film"}, "from_the_chosen_site_Å": 0.56, "film's_change": {"furthest_move": "O by 1.67 Å", "move_over_0.5_Å": "5 O and 3 In", "bonds_broken": "6 In–O", "bonds_made": "3 In–O"}, "atoms_within_3.5_Å_xyz": "H 0.00 0.00 0.00; In 0.75 1.35 -1.01; In 0.30 -1.54 1.13; O -2.43 1.11 0.28; O 2.65 0.49 -0.39; O -1.16 -0.62 2.55; O 1.80 -0.52 2.18; O 1.23 -2.62 -0.53; O -0.89 1.51 -2.41; O -1.54 -2.58 0.46; O 1.19 -0.27 -2.87; O -0.13 2.21 2.19; In -0.51 -2.55 -1.74; In -1.94 -0.38 -2.47; O 0.14 3.23 -0.24; In -2.02 1.29 2.26", "H's_wavenumbers_cm⁻¹": [1580, 837, 603], "trapped_electrons'_Kohn–Sham_level_eV": {"r²SCAN": -0.56, "HSE06": -1.21, "DD-PBE0": -1.89, "HISS": -1.88, "HSE06, relaxed": -1.28}, "formation_energy_eV": {"r²SCAN": 4.29, "HSE06": 4.01, "DD-PBE0": 3.71, "HISS": 4.08, "HSE06, relaxed": 3.96}, "of_which_the_images'_correction_in_r²SCAN_eV": 0.07, "to_add_for_a_free_energy_eV": {"note": "Those two gases can't be in equilibrium together. In H₂, water sets a far lower potential for O, which wasn't calculated."}}], "level_(+1/−1)_from_the_conduction_edge_eV": {"r²SCAN": 1.02, "HSE06": 0.92, "DD-PBE0": 0.61, "HISS": 0.65, "HSE06, relaxed": 0.88}, "that_level_with_the_lower_forms_one_hop_away_eV": {"r²SCAN": 1.07, "HSE06": 1.02, "DD-PBE0": 0.7, "HISS": 0.65, "HSE06, relaxed": 0.97}, "stable_charge_at_the_conduction_edge,_before_any_hop": {"r²SCAN": "+1", "HSE06": "+1", "DD-PBE0": "+1", "HISS": "+1", "HSE06, relaxed": "+1"}, "those_methods_agree_on_it": true, "formation_energy_of_this_site's_vacancy_with_no_H,_before_any_settling_elsewhere,_by_charge_eV": {"+2": {"r²SCAN": 2.2, "HSE06": 2.31, "DD-PBE0": 2.96, "HISS": 3.56, "HSE06, relaxed": 2.34}, "0": {"r²SCAN": 3.06, "HSE06": 2.81, "DD-PBE0": 2.83, "HISS": 3.29, "HSE06, relaxed": 2.77}}, "energy_of_filling_it_from_H₂,_for_each_H,_with_electrons_at_the_conduction_edge_eV": {"from charge 0 to +1": {"r²SCAN": -0.82, "HSE06": -0.63, "DD-PBE0": -0.33, "HISS": -0.51, "HSE06, relaxed": -0.56}, "from charge +2 to +1": {"r²SCAN": 0.04, "HSE06": -0.13, "DD-PBE0": -0.47, "HISS": -0.78, "HSE06, relaxed": -0.13}}, "notes": ["At charge 0, in r²SCAN, HSE06 and relaxed HSE06, the highest filled level lies over the conduction edge or within 0.6 eV of it, so in a larger cell the band may take its electrons."], "note_on_the_runs": "A run of rough relaxations has up to four, with the time of all and the steps of the longest.", "run_times": ["rough r²SCAN relaxations of a search, in our DFT code, 69 runs (152 atoms): 63 to 2,442 s each on 4 vCPUs (AMD EPYC, AMD EPYC 9755, Intel Xeon).", "relaxations with a learned potential, and not DFT, 2 runs (152 atoms): 5 to 6 s each on one shared H100.", "r²SCAN relaxation and single point, in our DFT code, 6 runs (152 atoms): 142 to 525 s each on 8 vCPUs (AMD EPYC, AMD EPYC 9755, Intel Xeon).", "single points in HSE06, DD-PBE0, HISS, with the search for lower states, in our DFT code, 4 runs (152 atoms): 541 to 4,020 s each on 16 vCPUs (AMD EPYC, Intel Xeon).", "HSE06 relaxation and single point, in our DFT code, 4 runs (152 atoms): 371 to 1,472 s each on 16 vCPUs (AMD EPYC, Intel Xeon).", "r²SCAN force constants by finite differences, in our DFT code, 3 runs (152 atoms): 216 to 341 s each on 8 vCPUs (AMD EPYC, AMD EPYC 9755, Intel Xeon).", "single points in HSE06, DD-PBE0, HISS, with the search for lower states, in our DFT code, 2 runs (152 atoms): 36 to 126 s each on one H100.", "HSE06 relaxation and single point, in our DFT code, 2 runs (152 atoms): 21 to 51 s each on one H100.", "the molecule O₂ in each method, in our DFT code (2 atoms): 72 s on one H200.", "the molecule H₂ in each method, in our DFT code (2 atoms): 55 s on one H200.", "single points in r²SCAN, HSE06, DD-PBE0, HISS, with the search for lower states, in our DFT code (152 atoms): 110 s on one H100.", "single points in HSE06, with the search for lower states, in our DFT code (152 atoms): 41 s on one H100."]}